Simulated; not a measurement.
{"formula": "Sc2Se", "space_group": "P6_3/mmc", "property": "electric field gradients and quadrupole couplings", "method": {"name": "r²SCAN", "program": "dft", "known_error": "In our tests on 74 crystals, none a known magnet or with a U, 83 quadrupole couplings lay typically 10% from the measured ones, but small ones can be far off, and in four salts with nearly degenerate d orbitals Fe's Mössbauer splittings were mostly 1.6 to 3 times too large."}, "notes": ["The gradients are for atoms at rest. Vzz is the tensor's principal value of largest size. A coupling is the size of eQVzz/h, for the isotope's tabulated quadrupole moment Q (Stone, IAEA, INDC(NDS)-0833, 2021).", "The gradients are those of the magnetic state, whose order, uneven filling of the orbitals or slight distortion can give a site a gradient or an asymmetry that the structure's symmetry forbids. Where it makes a site's atoms differ, the largest is given. An NQR line leaves out the hyperfine field of that order, which would split it.", "The remaining notes are on the crystal's structure and ground state.", "r²SCAN can give a metal moments that are too large, or that the real one lacks, and can choose the wrong order."], "caution": "Some of these results are doubtful; see the notes after them.", "structure": {"cell": {"a": 3.568, "c": 12.298}, "sites": [["Sc", "4f", "1/3", "2/3", 0.1029], ["Se", "2b", 0, 0, 0.25]], "relaxed_in": "r²SCAN", "starting_structure": "a calculated one from the Alexandria database"}, "values": {"sites": {"Sc": {"Vzz_1e21_V_per_m2": -1.58, "asymmetry": 0.0, "Vzz_axis": "along c", "isotope": "45Sc", "quadrupole_coupling_size_MHz": 8.41, "highest_NQR_line_MHz": 1.8}, "Se": {"Vzz_1e21_V_per_m2": 5.78, "asymmetry": 0.0}}}, "ground_state": {"method": "r²SCAN", "program": "dft", "energy_above_hull_meV_per_atom": 68, "magnetic_order": "ferromagnetic"}, "notes_on_the_results": {"notes": ["At Se, a coarser mesh of k-points may change the gradient by up to a quarter, or by 0.04 × 10²¹ V/m² where it is small.", "The remaining notes are on the crystal's structure and ground state.", "Another structure of this formula, one built by analogy with a form of Sc₂Te, in space group Pnma, lies 42 meV per atom below the crystal."]}, "run_times": {"this_property": ["r²SCAN single point with electric field gradients, 2 runs (6 atoms, spin-polarised): 35 s (1,944 k-points) and 55 s (3,703 k-points) on 16 vCPUs (Intel Xeon)."]}}